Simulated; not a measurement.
{"formula": "La2PdSe3", "space_group": "Pnma", "property": "Bader charges", "method": {"name": "r²SCAN+rVV10, with Bader's analysis of the density", "program": "our DFT code", "known_error": "In our tests on over 100 crystals, our DFT code's and VASP's mean charges of an element differed by 0.01 e in the median, and by about 0.3 e at most, in perchlorates, where our DFT code's match a calculation with all the electrons."}, "notes": ["Sites are numbered by element in the order of the structure's list, and are given only where an element's atoms differ by 0.05 e or more.", "A Bader charge is not an oxidation state: in a salt it's usually smaller, and in an alloy it also counts how the atoms share the space.", "Our own script averages the atoms' charges, and gives any maximum of the density on a bond between two like atoms of a non-metal or metalloid to those atoms."], "caution": "The crystal's structure or ground state is in some doubt; see the notes after the results.", "values": {"mean_charges_e": {"La": 1.79, "Pd": -0.24, "Se": -1.11}, "charges_of_unlike_sites_e": {"Se1": -1.02, "Se2": -1.17, "Se3": -1.15}, "mean_basin_volumes_Å3": {"La": 21.8, "Pd": 20.1, "Se": 28.3}}, "structure": {"cell": {"a": 8.524, "b": 4.219, "c": 16.533}, "sites": [["La", "4c", 0.0866, 0.25, 0.2176], ["La", "4c", 0.2684, 0.25, 0.9716], ["Pd", "4c", 0.123, 0.25, 0.633], ["Se", "4c", 0.0275, 0.25, 0.3994], ["Se", "4c", 0.1883, 0.25, 0.7852], ["Se", "4c", 0.3974, 0.25, 0.5732]], "relaxed_in": "r²SCAN+rVV10", "starting_structure": "a calculated one from the Alexandria database"}, "ground_state": {"method": "r²SCAN+rVV10", "program": "our DFT code", "energy_above_hull_meV_per_atom": 46, "magnetic_order": "none"}, "notes_on_the_results": {"notes": ["The remaining notes are on the crystal's structure and ground state.", "In r²SCAN+rVV10, a gap as narrow as this crystal's is often half the real one, or less."]}, "run_times": {"this_property": ["Our DFT code, r²SCAN+rVV10 single point with Bader charges (24 atoms, 80 k-points): 36 s on 16 vCPUs (AMD EPYC)."]}}